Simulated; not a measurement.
{"formula": "K2Na2Nd4Nb2O13", "space_group": "C2/c", "property": "band gap under pressure", "method": {"name": "r²SCAN, from cells of slightly less and more volume with the shape and atoms relaxed, at 0 K", "program": "our DFT code", "known_error": "In our tests of r²SCAN on nine mostly stiff crystals without moments, the gap's dE/d ln V was on average 1.0 eV from the measured one and its dE/dP 7 meV per GPa, though a soft crystal's error per GPa can be many times that; none of those tests used our PAW files with 4f in the core."}, "notes": ["With 4f held in the core, the band edges are those of the other electrons, and the real crystal may have a 4f level between them.", "The remaining notes are on the crystal's structure and ground state.", "Nd is calculated as trivalent, with its 4f electrons held in the core, so their moment and levels are left out. Its PAW file is pslibrary's, regenerated with an added f projector that was set by agreement with VASP.", "The gap in r²SCAN is usually too narrow, but the 4f levels that are left out, above all Pr's and Tb's, can really lie inside a wide gap, and make the real one narrower still."], "structure": {"cell": {"a": 24.373, "b": 5.736, "c": 11.352, "beta": 116.68}, "sites": [["K", "8f", 0.2492, 0.0502, 0.1327], ["Na", "8f", 0.1595, 0.465, 0.5245], ["Nd", "8f", 0.0641, 0.0451, 0.951], ["Nd", "8f", 0.0642, 0.4631, 0.6744], ["Nb", "8f", 0.1531, 0.0322, 0.2847], ["O", "4e", 0, 0.7417, 0.25], ["O", "8f", 0.0012, 0.2516, 0.4756], ["O", "8f", 0.105, 0.2291, 0.3435], ["O", "8f", 0.1327, 0.1922, 0.6419], ["O", "8f", 0.1341, 0.2682, 0.1427], ["O", "8f", 0.1368, 0.2243, 0.8779], ["O", "8f", 0.2366, 0.0619, 0.3772]], "relaxed_in": "r²SCAN", "starting_structure": "a measured one from the Crystallography Open Database"}, "values": {"gap_slope_with_pressure_meV_per_GPa": 15.7, "gap_slope_with_log_volume_eV": -1.37, "least_direct_gap_slope_with_log_volume_eV": -1.61, "hydrostatic_bulk_modulus_GPa": 87.2}, "ground_state": {"method": "r²SCAN", "program": "our DFT code", "energy_above_hull_meV_per_atom": 0, "band_gap_eV": 4.43, "magnetic_order_without_4f_moments": "none"}, "notes_on_the_results": {"notes": ["With 2% less and more volume (steps of 0.02 in ln V), and the shape and atoms relaxed, the pressure changes by +1.83 and −1.66 GPa, which is a bulk modulus of 87.2 GPa. Each 1% of volume changes a by 0.42%, b by 0.24% and c by 0.26%, and the angles too.", "The r²SCAN gap changes by +29 meV when squeezed and by −25 meV when stretched, so dE/d ln V is −1.37 eV and dE/dP is 15.7 meV per GPa.", "The least direct gap changes by +29 meV when squeezed and by −35 meV when stretched, so its dE/d ln V is −1.61 eV and its dE/dP is 18.5 meV per GPa."]}, "run_times": {"this_property": ["Our DFT code, r²SCAN relaxation in a fixed cell, 7 runs (46 atoms, 60 k-points): from 50 s (4 steps) to 2.8 min (6 steps) on 16 vCPUs, summing to 9.5 min.", "Our DFT code, r²SCAN single point with band energies, 3 runs (46 atoms, 16 k-points, bands at 27 k-points): 13 to 18 s each on 16 vCPUs (AMD EPYC), summing to 46 s.", "Together these used 2.7 vCPU-hours."]}}